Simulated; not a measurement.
{"material": "Pnma ZrGe(001) on Fm-3m Fe₃Al(111)", "family": "joints between two conductors", "design": {"substrate": "Fe3Al", "film": "ZrGe", "fit": 1}, "method": "One abrupt interface between two stoichiometric slabs in vacuum, at 0 K, with the film strained to the substrate. Indices are on the axes of each space group's standard setting. Each crystal was relaxed beforehand in r²SCAN+rVV10 in VASP. The learned potential PET-MAD ranked its faces and endings, and with D3 chose the arrangement, and but for magnetic metals and some other magnets set the film's thinning and inner displacements and each slab's far face, which DFT holds as they are. r²SCAN+rVV10 in our DFT code (PAW, 480 eV, dipole correction) relaxed up to 6 Å on each side of the interface, and the same atoms of each slab alone, for up to three pairs of endings. The values are those of the pair with the highest work of separation less the cost of its two cuts, which is the potential's less what the bare slabs gain in DFT.", "check_against_measurements": {"summary": "The works were compared with published values for 30 pairs. The 6 pairs of solid elements, whose values rest on estimated surface energies, were 0.27 J/m² off (root mean square), but the 24 of a metal on a carbide, nitride or boride, mostly measured as liquid drops and then raised by 28% (the median by which the solid metals' calculated surface energies exceed their liquids' measured surface tensions), were 1.3 J/m² too high on average, and their differences hardly beat predicting none (1.15 against 1.26 J/m²). The work functions of 41 faces, nearly all of elements, were 0.31 eV off, and 0.11 eV too low on average. Works between other compounds, and the distance, are unchecked. About a fifth of the library was added after this comparison: most of its magnets, ordered alloys and semimetals, every crystal of over 24 atoms, and those with Pr, Nd or a noble gas.", "properties": {"work of separation": {"bar": "missed, with an error in a change of 1.18 J/m², against a bar of 0.45 and 1.44 for predicting no change", "least_change_taken_as_resolved": "1.45 J/m²"}, "contact potential": {"bar": "missed, with an error in a change of 0.41 eV, against a bar of 0.30 and 0.82 for predicting no change", "least_change_taken_as_resolved": "0.45 eV"}}}, "warnings": ["r²SCAN often makes a magnetic metal's moments too large, as it may Fe₃Al's.", "Nothing tests how far the two crystals would react in time, or whether this interface could be grown. Other faces, endings or oxygen contents can give very different values."], "substrate": {"formula": "Fe3Al", "space_group": "Fm-3m", "lattice_lengths_A": [5.755, 5.755, 5.755], "face": "(111)", "cells_in_the_ending": 1, "outer_planes_before_relaxing": "Fe, Fe at 0.8 Å, Fe at 1.7 Å, Al at 2.5 Å", "on_the_relaxed_bare_face": "each element's outermost atom lies at a depth of 0.0 Å for Fe and 2.5 Å for Al", "bare_work_function_eV": 3.79}, "film": {"formula": "ZrGe", "space_group": "Pnma", "lattice_lengths_A": [7.081, 3.903, 5.399], "face": "(001)", "cells_in_the_ending": 1, "outer_planes_before_relaxing": "ZrGe, ZrGe at 1.2 Å, ZrGe at 2.8 Å", "on_the_relaxed_bare_face": "each element's outermost atom lies at a depth of 0.0 Å for Ge and 0.1 Å for Zr", "note": "The lattice lengths are the unstrained crystal's, and the bare levels the strained film's.", "bare_work_function_eV": 3.93}, "fit": "1 cell of ZrGe(001) on 2 of Fe₃Al(111), with [010] along [10-1], in 28.7 Å² and 52 atoms; the film is strained by +4.3% and −0.5% in the plane and −1.0% along its normal", "values": {"work_of_separation_J_per_m2": 3.65, "shortest_distance_across_A": 2.43, "contact_potential_eV": 0.14}, "standard_errors": {}, "definitions": {"work_of_separation_J_per_m2": "The energy to part the interface into two relaxed slabs, with the film still strained.", "shortest_distance_across_A": "The shortest distance between an atom of the substrate and one of the film.", "contact_potential_eV": "The film's work function less the substrate's, on the bare faces that join."}, "search": ["the learned potential PET-MAD, with D3's dispersion, relaxed 48 placings of 3 pairs of endings, and has a work of separation of 4.69 J/m² for this one", "Fe₃Al ends, before relaxing and in one cell of its face, in Fe, Fe at 0.8 Å, Fe at 1.7 Å, Al at 2.5 Å", "ZrGe ends, before relaxing and in one cell of its face, in ZrGe, ZrGe at 1.2 Å, ZrGe at 2.8 Å", "the potential has no spin, and was given Cr in place of Fe", "in the search, magnetic Fe₃Al kept its bulk's structure throughout"], "other_endings": ["in the same DFT with Fe₃Al ending in Fe, Fe at 0.8 Å, Al at 1.7 Å, Fe at 2.5 Å, which ranks 0.27 J/m² behind: contact potential +0.15 eV and work of separation 3.76 J/m², with a bare work function of 3.78 eV for Fe₃Al and Ge–Fe nearest across (its joined cell's furthest atom, of Fe, moved 0.20 Å)", "in the same DFT with Fe₃Al ending in Al, Fe at 0.8 Å, Fe at 1.7 Å, Fe at 2.5 Å, which ranks 0.64 J/m² behind: contact potential −0.53 eV and work of separation 3.29 J/m², with a bare work function of 4.46 eV for Fe₃Al and Ge–Al nearest across (its joined cell's furthest atom, of Al, moved 0.86 Å)"], "bonding": "shortest distance across 2.43 Å (Ge–Fe, the film's atom first); contacts within 1.17 times their covalent radii and 0.7 Å of both atoms' shortest: Ge–Fe 17.4 per nm² at 2.43–2.91 Å, Zr–Fe 31.4 per nm² at 2.67–3.43 Å", "magnetism": ["bulk Fe₃Al is ferromagnetic, with 2.6 µB on Fe and 7.3 µB for each formula unit, which came lowest from 10 collinear starts in VASP's r²SCAN before it was relaxed, by 131 meV for each magnetic atom; longer and non-collinear orders weren't tried, and the real crystal's may differ", "in our DFT code's spheres, which differ from VASP's, its magnetic atoms nearest the interface have 2.4 to 2.8 µB on Fe, against 2.7 to 3.2 µB on Fe at the bare face; inside the slab they have 2.6 µB on Fe", "with spins started as in the bulk, the joined cell has 58.3 µB, and its parts 60.6"], "moments_of_the_structures_atoms_bohr_magnetons": [-0.15, 2.64, 2.71, 2.64, -0.11, 2.56, 2.64, 2.57, -0.11, 2.61, 2.61, 2.57, -0.1, 2.79, 2.6, 2.41, -0.15, 2.64, 2.71, 2.64, -0.11, 2.55, 2.65, 2.56, -0.11, 2.68, 2.6, 2.5, -0.12, 2.5, 2.65, 2.79, -0.02, 0.0, -0.0, -0.02, -0.01, -0.01, -0.0, 0.0, 0.01, 0.0, 0.0, -0.01, 0.0, 0.0, 0.0, -0.0, -0.06, -0.0, -0.0, -0.24], "structure": {"cell_A": [[4.069, 0.0, 0.0], [0.0, 7.048, 0.0], [0.0, 0.0, 40.32]], "symbols": "Al Fe Fe Fe Al Fe Fe Fe Al Fe Fe Fe Al Fe Fe Fe Al Fe Fe Fe Al Fe Fe Fe Al Fe Fe Fe Al Fe Fe Fe Zr Ge Ge Zr Zr Ge Ge Zr Zr Ge Ge Zr Zr Ge Ge Zr Zr Ge Ge Zr", "substrate_atoms": 32, "positions_from_the_learned_potential_A": [[2.03, 1.17, 7.37], [0.0, 2.35, 8.2], [0.0, 0.0, 9.03], [2.03, 1.17, 9.86], [0.0, 2.35, 10.69], [0.0, 0.0, 11.52], [2.03, 1.17, 12.35], [0.0, 2.35, 13.18], [0.0, 0.0, 14.01], [2.03, 1.17, 14.84], [0.0, 2.35, 15.67], [0.0, 0.0, 16.51], [2.03, 1.17, 17.34], [0.0, 2.35, 18.17], [0.0, 0.0, 19.0], [2.03, 1.17, 19.83], [4.07, 4.7, 7.37], [2.03, 5.87, 8.2], [2.03, 3.52, 9.03], [4.07, 4.7, 9.86], [2.03, 5.87, 10.69], [2.03, 3.52, 11.52], [0.0, 4.7, 12.35], [2.03, 5.87, 13.18], [2.03, 3.52, 14.01], [0.0, 4.7, 14.84], [2.03, 5.87, 15.67], [2.03, 3.52, 16.51], [0.0, 4.7, 17.34], [2.03, 5.87, 18.17], [2.03, 3.52, 19.0], [0.0, 4.7, 19.83], [2.04, 2.72, 32.87], [0.01, 4.54, 32.95], [0.01, 0.89, 32.41], [2.04, 6.11, 31.85], [0.0, 3.54, 30.34], [2.04, 1.62, 30.3], [2.04, 5.18, 29.26], [0.0, 0.06, 29.16], [2.04, 2.61, 27.71], [0.0, 4.53, 27.61], [0.0, 1.0, 26.59], [2.04, 6.13, 26.48], [0.0, 3.58, 25.04], [2.04, 1.69, 24.86], [2.04, 5.18, 23.93], [0.01, 0.04, 23.87], [2.04, 2.62, 22.21], [0.0, 4.48, 22.29], [0.0, 1.01, 21.26], [2.04, 6.04, 21.17]], "relaxed_positions_A": [[2.03, 1.17, 7.37], [0.0, 2.35, 8.2], [0.0, 0.0, 9.03], [2.03, 1.17, 9.86], [0.0, 2.35, 10.69], [0.0, 0.0, 11.52], [2.03, 1.17, 12.35], [0.0, 2.35, 13.18], [0.0, 0.0, 14.01], [2.03, 1.19, 14.83], [0.0, 2.35, 15.68], [0.0, 0.01, 16.5], [2.03, 1.2, 17.29], [0.0, 2.35, 18.37], [0.0, -0.04, 18.93], [2.03, 1.47, 19.69], [4.07, 4.7, 7.37], [2.03, 5.87, 8.2], [2.03, 3.52, 9.03], [4.07, 4.7, 9.86], [2.03, 5.87, 10.69], [2.03, 3.52, 11.52], [0.0, 4.7, 12.35], [2.03, 5.87, 13.18], [2.03, 3.52, 14.01], [0.0, 4.7, 14.87], [2.03, 5.9, 15.68], [2.03, 3.56, 16.46], [0.0, 4.72, 17.39], [2.03, 5.94, 18.25], [2.03, 3.67, 18.85], [0.0, 4.45, 19.89], [2.04, 2.96, 32.82], [0.01, 4.77, 32.9], [0.01, 1.13, 32.36], [2.04, 6.34, 31.79], [0.0, 3.78, 30.28], [2.04, 1.85, 30.25], [2.04, 5.42, 29.21], [0.0, 0.29, 29.11], [2.04, 2.84, 27.66], [0.0, 4.76, 27.55], [0.0, 1.24, 26.53], [2.04, 6.36, 26.42], [0.0, 3.83, 24.99], [2.04, 1.93, 24.79], [2.04, 5.45, 23.88], [0.0, 0.32, 23.74], [2.03, 2.82, 22.17], [0.0, 4.72, 22.3], [0.0, 1.26, 21.06], [2.03, 6.22, 21.06]], "largest_force_eV_per_A": 0.053}, "run_times": ["structure search with the learned potential PET-MAD and D3 (52 atoms): 138 s on 16 vCPUs (AMD EPYC).", "r²SCAN+rVV10 relaxation of a slab in our DFT code, 8 runs (20 to 52 atoms): 28 to 730 s each on 16 vCPUs (AMD EPYC, Intel Xeon).", "r²SCAN+rVV10 single point of a slab in our DFT code, 7 runs (20 to 52 atoms): 33 to 374 s each on 16 vCPUs (AMD EPYC, Intel Xeon)."]}